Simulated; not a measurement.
{"formula": "Mg2NbN3", "space_group": "C2/m", "property": "electric field gradients and quadrupole couplings", "method": {"name": "r²SCAN", "program": "dft", "known_error": "In our tests on 74 crystals, 83 quadrupole couplings of various elements lay typically 10% from the measured ones, and within 25% four times in five, though small ones can be far off."}, "notes": ["The gradients are for atoms at rest. Vzz is the tensor's principal value of largest size. A coupling is the size of eQVzz/h, for the isotope's tabulated quadrupole moment Q (Stone, IAEA, INDC(NDS)-0833, 2021). A site's number counts its element's sites in the structure's order.", "The remaining notes are on the crystal's structure and ground state.", "The gap in r²SCAN is typically 20 to 30% too narrow, by our tests."], "values": {"sites": {"Mg1": {"Vzz_1e21_V_per_m2": -1.19, "asymmetry": 0.07, "isotope": "25Mg", "quadrupole_coupling_size_MHz": 5.71, "highest_NQR_line_MHz": 1.71}, "Mg2": {"Vzz_1e21_V_per_m2": 0.154, "asymmetry": 0.45, "isotope": "25Mg", "quadrupole_coupling_size_MHz": 0.742, "highest_NQR_line_MHz": 0.214}, "Mg3": {"Vzz_1e21_V_per_m2": 0.68, "asymmetry": 0.05, "isotope": "25Mg", "quadrupole_coupling_size_MHz": 3.26, "highest_NQR_line_MHz": 0.978}, "Nb": {"Vzz_1e21_V_per_m2": -0.94, "asymmetry": 0.23, "Vzz_axis": "at 56° to its shortest bond (to N)", "isotope": "93Nb", "quadrupole_coupling_size_MHz": 7.26, "highest_NQR_line_MHz": 1.21}, "N1": {"Vzz_1e21_V_per_m2": -0.75, "asymmetry": 0.72, "isotope": "14N", "quadrupole_coupling_size_MHz": 0.368, "highest_NQR_line_MHz": 0.342}, "N2": {"Vzz_1e21_V_per_m2": -0.72, "asymmetry": 0.76, "isotope": "14N", "quadrupole_coupling_size_MHz": 0.354, "highest_NQR_line_MHz": 0.332}}}, "structure": {"cell": {"a": 5.356, "b": 9.261, "c": 5.347, "beta": 109.67}, "sites": [["Mg", "2a", 0, 0, 0], ["Mg", "2d", 0, 0.5, 0.5], ["Mg", "4g", 0, 0.3368, 0], ["Nb", "4h", 0, 0.1682, 0.5], ["N", "4i", 0.2322, 0, 0.7388], ["N", "8j", 0.2484, 0.1738, 0.2666]], "relaxed_in": "r²SCAN", "starting_structure": "a calculated one from the Materials Project"}, "ground_state": {"method": "r²SCAN", "program": "dft", "energy_above_hull_meV_per_atom": 17, "magnetic_order": "none"}, "notes_on_the_results": {"notes": ["By Löwdin's projections, Nb's d orbitals hold 3.50 electrons, and dxy + dx²−y² − (dxz + dyz)/2 − dz² is −0.02, with z along the axis of Vzz. These counts move charge from anions to cations, so they compare only between sites with like neighbours, and to about 0.03 electron. A positive imbalance makes Vzz more positive, but uneven p orbitals, which aren't counted, often outweigh it.", "The remaining notes are on the crystal's structure and ground state.", "The crystal lies 17 meV per atom above another structure of this formula, one from the Materials Project in space group C2/c."]}, "run_times": {"this_property": ["r²SCAN single point with electric field gradients (12 atoms, 288 k-points): 13 s on 4 vCPUs (AMD EPYC).", "r²SCAN single point (12 atoms, 288 k-points): 16 s on 4 vCPUs (AMD EPYC).", "Together these used 1.9 vCPU-minutes."]}}